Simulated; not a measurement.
{"formula": "Mn2Ga2Sn", "space_group": "C2/m", "property": "electric field gradients and quadrupole couplings", "method": {"name": "r²SCAN", "program": "dft", "known_error": "In our tests on 74 crystals, none a known magnet or with a U, 83 quadrupole couplings lay typically 10% from the measured ones, but small ones can be far off, and in four salts with nearly degenerate d orbitals Fe's Mössbauer splittings were mostly 1.6 to 3 times too large."}, "notes": ["The gradients are for atoms at rest. Vzz is the tensor's principal value of largest size. A coupling is the size of eQVzz/h, for the isotope's tabulated quadrupole moment Q (Stone, IAEA, INDC(NDS)-0833, 2021).", "Spin–orbit coupling is left out, which can move the gradients at and beside Sn. In our tests it moved some heavy elements' by next to nothing, and Bi's in Bi₂Se₃ by over half.", "The gradients are those of the magnetic state, whose order, uneven filling of the orbitals or slight distortion can give a site a gradient or an asymmetry that the structure's symmetry forbids. Where it makes a site's atoms differ, the largest is given. An NQR line leaves out the hyperfine field of that order, which would split it.", "The remaining notes are on the crystal's structure and ground state.", "r²SCAN puts grey tin, the reference for Sn, about 0.1 eV per atom too far below white tin, the metal (against the real difference in Mehl et al., arXiv:2010.07168). So a metal's formation energy can be about 0.1 eV too high for each Sn atom, as our fit to measured intermetallics also finds, with a wide scatter. That changes its energy above the hull only where elemental Sn is a competing phase.", "A non-collinear magnetic order, of which none was calculated, may be lower.", "r²SCAN can give a metal moments that are too large, or that the real one lacks, and can choose the wrong order.", "r²SCAN's large moments on Mn made several metals' volumes over 5% too large in our tests."], "caution": "Some of these results are doubtful; see the notes after them.", "values": {"sites": {"Mn": {"Vzz_1e21_V_per_m2": 2.09, "asymmetry": 0.72, "isotope": "55Mn", "quadrupole_coupling_size_MHz": 16.6, "highest_NQR_line_MHz": 4.62}, "Ga": {"Vzz_1e21_V_per_m2": -9.9, "asymmetry": 0.14, "Vzz_axis": "along c (towards a neighbouring Mn)", "isotope": "69Ga", "quadrupole_coupling_size_MHz": 40.9, "highest_NQR_line_MHz": 20.5}, "Sn": {"Vzz_1e21_V_per_m2": 21.8, "asymmetry": 0.19}}}, "structure": {"cell": {"a": 8.183, "b": 4.295, "c": 5.103, "beta": 94.6}, "sites": [["Mn", "4i", 0.3304, 0, 0.1343], ["Ga", "4i", 0.3359, 0, 0.6298], ["Sn", "2a", 0, 0, 0]], "relaxed_in": "r²SCAN", "starting_structure": "a guess, made by putting other elements into a known structure and scaling its cell"}, "ground_state": {"method": "r²SCAN", "program": "dft", "energy_above_hull_meV_per_atom": 168, "magnetic_order": "antiferromagnetic"}, "notes_on_the_results": {"notes": ["By Löwdin's projections, Ga's p orbital along the axis of Vzz holds 0.91 electrons, and the two across it 0.69 each on average. These counts move charge from anions to cations, so they compare only between sites with like neighbours, and to about 0.03 electron. In our tests such counts followed large changes of a gradient, but not always those of about 10%.", "At Mn and Sn, a coarser mesh of k-points may change the gradient by up to a quarter, or by 0.04 × 10²¹ V/m² where it is small.", "The remaining notes are on the crystal's structure and ground state.", "The crystal's relaxation began in space group P-3m1 with 5 atoms in the primitive cell, and didn't keep that symmetry.", "Against the structure on which the magnetic orders were first compared, the lowest one's relaxation strains the crystal by up to 8.1% and shifts atoms by up to 0.04 Å."]}, "run_times": {"this_property": ["r²SCAN single point with electric field gradients, 2 runs (10 atoms, spin-polarised): 30 s (1,080 k-points) and 89 s (2,400 k-points) on 16 vCPUs (AMD EPYC).", "r²SCAN single point (10 atoms, 480 k-points, spin-polarised): 30 s on 16 vCPUs (AMD EPYC).", "Together these used 40 vCPU-minutes."]}}